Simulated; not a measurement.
{"formula": "C12H18NiO4", "space_group": "P-1", "property": "relaxed structure and formation energy", "method": {"name": "r²SCAN+rVV10", "program": "dft", "known_error": "On molecular and organic crystals with hydrogen in our tests, none with a Hubbard U, it put 14 formation energies 0.1 eV per atom below their measured enthalpies, and made volumes 5% too small, on average. Its competing phases and elements may have used any of our builds. Put on one zero, their energies agreed within 0.13 meV per atom in nine of ten, but about one magnetic run in fifty ended in another state."}, "notes": ["The hull is built from a list of measured and predicted phases of these elements, in the same method. Most of those were relaxed by a learned potential and then loosely by DFT, which in a few left the potential's cell as it was.", "In our tests the cohesive energies of 22 transition metals missed by 0.4 eV per atom on average, and a compound carries its elements' errors in proportion.", "The formation energy leaves out zero-point energy, which matters with so much hydrogen.", "The cohesive energy is relative to free atoms, and not to free molecules.", "An organic compound can lie far above the hull and still keep, since its bonds change only over high barriers.", "The groups are judged by their atoms' distances, and leave out bonds to metals.", "A label such as H1 counts that element's sites, in the structure's order.", "Our list of phases has no other structure of this formula, so none was compared."], "caution": "Some of these results are doubtful; see the notes after them.", "structure": {"cell": {"a": 4.998, "b": 7.856, "c": 8.505, "alpha": 111.83, "beta": 91.84, "gamma": 107.03}, "sites": [["Ni", "1a", 0, 0, 0], ["H", "2i", 0.0742, 0.7908, 0.5711], ["H", "2i", 0.0769, 0.599, 0.7074], ["H", "2i", 0.2014, 0.5549, 0.0988], ["H", "2i", 0.1059, 0.0318, 0.6971], ["H", "2i", 0.2892, 0.9801, 0.5222], ["H", "2i", 0.2637, 0.5489, 0.5316], ["H", "2i", 0.3397, 0.4879, 0.7055], ["H", "2i", 0.4008, 0.7055, 0.3073], ["H", "2i", 0.427, 0.3282, 0.874], ["C", "2i", 0.2239, 0.9379, 0.6278], ["C", "2i", 0.2828, 0.5939, 0.6705], ["C", "2i", 0.3316, 0.861, 0.1585], ["C", "2i", 0.3763, 0.6868, 0.1731], ["C", "2i", 0.4723, 0.9541, 0.7446], ["C", "2i", 0.4971, 0.2099, 0.2375], ["O", "2i", 0.1134, 0.824, 0.0528], ["O", "2i", 0.2924, 0.21, 0.143]], "relaxed_in": "r²SCAN+rVV10", "before_relaxation": {"source": "a measured one from the Crystallography Open Database", "space_group": "P-1", "cell": {"a": 4.945, "b": 8.065, "c": 9.063, "alpha": 109.38, "beta": 93.71, "gamma": 106.28}, "sites": [["Ni", "1a", 0, 0, 0], ["H", "2i", 0.0724, 0.9036, 0.6573], ["H", "2i", 0.1141, 0.6205, 0.7046], ["H", "2i", 0.2244, 0.5803, 0.0979], ["H", "2i", 0.2365, 0.0574, 0.6352], ["H", "2i", 0.238, 0.8858, 0.542], ["H", "2i", 0.2793, 0.5954, 0.574], ["H", "2i", 0.3391, 0.5335, 0.7047], ["H", "2i", 0.3722, 0.6887, 0.2732], ["H", "2i", 0.448, 0.3233, 0.8611], ["C", "2i", 0.2274, 0.9517, 0.6332], ["C", "2i", 0.2874, 0.6206, 0.6791], ["C", "2i", 0.3332, 0.8589, 0.157], ["C", "2i", 0.3743, 0.685, 0.1677], ["C", "2i", 0.4729, 0.9668, 0.751], ["C", "2i", 0.4967, 0.1923, 0.2307], ["O", "2i", 0.1149, 0.8271, 0.0538], ["O", "2i", 0.2947, 0.1971, 0.1367]]}}, "values": {"formation_energy_eV_per_atom": -0.326, "energy_above_hull_meV_per_atom": 131, "cohesive_energy_eV_per_atom": 4.64, "band_gap_eV": 1.93, "gap_is_direct": false, "least_direct_gap_eV": 1.96, "density_g_per_cm3": 1.62, "volume_Å3_per_atom": 8.36, "magnetic_order": "none", "covalent_groups_of_non_metals_per_formula_unit": {"C6H9O2": 2}, "dimensions_of_bonding": 0, "is_polar": false, "nearest_neighbours_Å": {"H–C": 1.09, "C–O": 1.28, "C–C": 1.4, "Ni–O": 1.82}, "neighbours": {"Ni": "4 O (2 at 1.82 and 2 at 1.83 Å) [NiO₄ square, angles 85 to 95°]", "H1, H2, H3, H4, H5, H6, H7, H8 and H9": "1 C at 1.09 to 1.10 Å", "C1, C2 and C4": "3 H at 1.09 to 1.10 Å and 1 C at 1.50 to 1.51 Å", "C3 and C6": "1 O at 1.28 Å and 2 C at 1.40 to 1.50 Å", "C5": "3 C (1 at 1.40, 1 at 1.41 and 1 at 1.51 Å)", "O1 and O2": "1 C at 1.28 Å and 1 Ni at 1.82 to 1.83 Å (C–O–Ni 127°)"}, "lowest_mixture_of_other_formulas": [{"formula": "CH4", "space_group": "I-43m", "share_of_atoms": 0.357, "formation_energy_eV_per_atom": -0.258, "structure_is_from": "the Materials Project"}, {"formula": "H2O", "space_group": "R-3", "share_of_atoms": 0.343, "formation_energy_eV_per_atom": -1.067, "structure_is_from": "the Materials Project"}, {"formula": "C", "share_of_atoms": 0.271}, {"formula": "Ni", "share_of_atoms": 0.029}], "energy_above_that_mixture_meV_per_atom": 131}, "measured": ["The calculation began from the structure of COD 4323279 (Inorganic Chemistry, 1997, doi:10.1021/ic960441c).", "Measured: volume 9.21 Å³/atom (293 K, diffraction)."], "notes_on_the_results": {"notes": ["DFT reaches this structure both by itself and after a learned potential has taken the relaxation's first steps. No distortion of lower symmetry was looked for, except any that an order of spins or orbitals brings, so the crystal may be unstable against one.", "Its volume ends 9% smaller and its cell's c ends 6% shorter than in the measured structure from which it began. The calculation leaves out thermal and zero-point expansion.", "The strongest bonds, judged by their lengths, form separate NiH₁₈C₁₂O₄ groups, and the shortest contact between those is H–H at 2.11 Å. Between atoms other than H it is C–O at 3.18 Å.", "The formation energy is relative to ferromagnetic fcc Ni, H₂ molecules, graphite and O₂ molecules.", "No moments survive from a start with parallel spins.", "The band gap is indirect, from the zone-boundary point k = (0.5, −0.5, 0.5) to the zone-boundary point k = (0, 0.5, −0.5). The least direct gap lies at the zone-boundary point k = (0.5, −0.5, 0.5). Here k is in the reciprocal axes of the conventional cell.", "In our tests on crystals of molecules, so narrow a gap in r²SCAN+rVV10 was typically 40 to 50% narrower than HSE06's."]}, "run_times": {"relaxation_and_ground_state": ["The learned potential PET-OMat, first guess at the structure, which DFT may not use (35 atoms): 21 s on 4 vCPUs (AMD EPYC).", "r²SCAN+rVV10 single point, 2 runs (35 atoms, 36 k-points, spin-polarised): 11 to 12 s each on 16 vCPUs (AMD EPYC).", "r²SCAN+rVV10 relaxation, 6 runs (35 atoms): from 9 s (72 k-points, 2 steps) to 77 s (72 k-points, spin-polarised, 19 steps) on 16 vCPUs (AMD EPYC), summing to 3.4 min.", "r²SCAN+rVV10 single point with band energies, 2 runs (35 atoms, 36 k-points): 6 s (bands at 30 k-points) and 11 s (bands at 154 k-points) on 16 vCPUs (AMD EPYC).", "Together these used 66 vCPU-minutes."]}}